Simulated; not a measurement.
{"step": "H in the O vacancy → the vacancy + H on a nearby anion, in a cell of charge +1", "site": "a vacancy of O", "place": "0.4 Å into the amorphous HfO₂ from interface 1, the upper (001) face of Ge under HfO₂", "stack": "HfO₂ on Ge(001)", "series": ["the reactions of one O vacancy (at O89, a vacancy of O) in a stack of HfO₂ on Ge(001), by the reagent", "the step H in the O vacancy → the vacancy + H on a nearby anion, in a cell of charge +1, at the O vacancy of amorphous HfO₂ in a stack of HfO₂ on Ge(001), by its depth at interface 1, the upper (001) face of Ge under HfO₂"], "model": "The clean cell has 215 atoms and is 11.4 × 11.4 Å in the plane. It repeats 15 Å of Ge and 13 Å of amorphous HfO₂, with no vacuum. The cell is a periodic stack of 15 Å of Ge(001), at its own r²SCAN lattice in the plane, and 13 Å of amorphous HfO₂, of about 10.0 g/cm³. The channel's two faces have 24 Ge–O and 4 Ge–H bonds, and 2 Ge–Ge between their own atoms. The film has just enough oxygen to close every shell. The learned potentials NEP89 and PET-MAD melted the film and cooled it over about 160 ps, with restraints that kept the faces' chosen bonds, the layers and a small dipole, and kept it from crystallising. It was chosen from several such quenches for a clean gap and a weak field in the channel, in r²SCAN. r²SCAN made and undid 12 defects in it, to let it settle, and relaxed its atoms and its period. A real interface has many local structures, and this is only one model.", "method": "Plane-wave PAW DFT in our DFT code, with waves that fade out about a cutoff of 510 eV and end at 561, the one k-point (¼, ¼, ¼) and 0.01 eV of Gaussian smearing. A model of springs sketched routes for this step, with its possible partners and the sides from which they meet. A learned potential followed those, and proposed 4 routes. The meta-GGA r²SCAN took a single point at each one's top, and relaxed the ends of the lowest 3, with all atoms free in a fixed lattice. It ran a climbing-image nudged elastic band of five inner images on 2 of them, and the one with about the lowest top is given, with a preference for the named bonds and for low ends. That path dipped under an end, so it was run again from the dip. The screened hybrid HSE06 then relaxed that route's ends and band again. The values in the double range-separated hybrid HISS are single points on HSE06's structures. A charge's periodic images are removed by this study's own solution of Komsa and Pasquarello's model for layered dielectrics. A band edge is the bulk's in the same functional, lined up by the potential in its layer. Every functional's start, top and end were solved with a search for lower electronic states. This is one step at one site of one model, and another mechanism can be lower. The energies have no vibrations, tunnelling or temperature.", "known_errors": "Against 10 measured activation energies of H₂'s reaction with dangling bonds and of the H's loss, with zero-point terms, HSE06 was 0.35 eV off on average (16% of their size). That missed our marks, but beat predicting no change between like cases. The others' mean misses were: HISS 0.36 eV (17%), r²SCAN 0.39 eV (18%). At the Si and Ge of a channel, its barriers counted from H₂ in the gas were on average 0.33 eV too low (21%), and its energies to free an H atom 0.48 eV too high (18%). Some of the measured barriers count from H₂ dissolved in the oxide, which could move that first error by 0.1 eV (6%) either way. Those are all in Si, SiGe, SiC or SiO₂, and no other material's, passivant's or step's energy was checked. In 162 cases drawn at random, a wider search from another seed found a top over 0.1 eV lower in r²SCAN for 11, by up to 1.05 eV (65% of its barrier). In 124 cases, VASP's r²SCAN barrier on the same structures differed by 0.01 eV on average (0.9%).", "notes": ["In HSE06 and r²SCAN an atom over 5 Å away moves by over 0.4 Å between the ends, so the energies may include a change in the stack itself.", "The two paths differ in whether O93–Hf214 changes, so some of the functionals' spread may come from that."], "conventions": "The reaction energy is the end's less the start's. Each is this route's own local minimum, with the reactants or the products side by side, and their lowest form can lie well under it. Atoms keep their numbers in the clean stack, but for added ones and the site's own H, which follow those, and z runs across the layers. Each near atom is given in one periodic image, so a bond may cross the cell's edge. An IAO charge is an atom's charge in our DFT code's intrinsic atomic orbitals. This thin cell's gap is wider than the bulk's, so it can hold a carrier on atoms that it would leave in a thick layer.", "bonds_in_HSE06": {"broken": ["Ge81–H216", "Ge82–H216", "O93–Hf214", "O97–Hf122", "O111–Hf160", "Hf119–O192", "O125–Hf202", "Hf197–O198"], "formed": ["Ge81–Ge82", "O115–H216", "Hf122–O125", "O130–Hf197", "O150–Hf202"]}, "barrier_eV": {"HSE06": 0.71, "HISS": 0.86, "r²SCAN": 0.68}, "reverse_barrier_eV": {"HSE06": 2.12, "HISS": 2.4, "r²SCAN": 1.83}, "reaction_energy_eV": {"HSE06": -1.41, "HISS": -1.54, "r²SCAN": -1.15}, "agreement_of_the_functionals": {"spread_of_the_barrier": "0.18 eV, or 25% of HSE06's barrier", "all_give_the_reaction_energy_one_sign": true}, "paths": {"HSE06": {"distance_along_it_angstrom": [0.0, 1.27, 2.42, 3.36, 5.13, 6.02, 7.35], "uncorrected_energy_eV": [0.0, 0.71, -0.91, -1.15, -1.21, -1.21, -1.32], "lengths_angstrom": {"Ge81–Ge82": [3.61, 3.25, 2.83, 2.68, 2.66, 2.65, 2.6], "Ge81–H216": [1.92, 1.9, 2.48, 3.19, 2.33, 2.4, 2.53], "Ge82–H216": [1.7, 1.94, 2.54, 2.87, 3.22, 3.42, 3.5], "O93–Hf214": [2.37, 2.34, 2.48, 2.79, 2.84, 2.79, 3.02], "O97–Hf122": [2.25, 2.22, 2.18, 2.19, 2.19, 2.25, 3.02], "O111–Hf160": [2.51, 2.55, 2.55, 2.6, 2.6, 2.84, 3.06], "O115–H216": [2.86, 1.57, 0.96, 0.96, 0.99, 1.01, 1.0], "Hf119–O192": [2.29, 2.27, 2.28, 2.3, 2.31, 2.52, 3.07], "Hf122–O125": [3.15, 3.29, 3.23, 3.17, 3.12, 2.86, 2.11], "O125–Hf202": [2.76, 2.68, 2.73, 2.79, 2.81, 3.0, 3.09], "O130–Hf197": [2.89, 2.91, 2.91, 2.84, 2.85, 2.63, 2.52], "Hf137–H216": [3.13, 2.62, 2.64, 2.6, 2.56, 2.58, 2.6], "O150–Hf202": [3.09, 3.22, 3.14, 3.01, 2.97, 2.55, 2.29], "Hf197–O198": [2.8, 2.7, 2.77, 2.86, 2.92, 3.05, 3.17]}}, "r²SCAN": {"distance_along_it_angstrom": [0.0, 1.22, 2.01, 2.79, 3.66, 4.66, 5.62], "uncorrected_energy_eV": [0.0, 0.68, -0.61, -0.75, -1.07, -1.01, -1.07], "lengths_angstrom": {"Ge81–Ge82": [3.59, 3.27, 3.05, 2.82, 2.73, 2.71, 2.66], "Ge81–H216": [1.9, 1.89, 2.23, 2.23, 2.34, 2.4, 2.48], "Ge82–H216": [1.71, 1.97, 2.45, 2.82, 3.43, 3.5, 3.54], "O97–Hf122": [2.24, 2.21, 2.19, 2.19, 2.19, 2.32, 2.91], "O111–Hf160": [2.53, 2.58, 2.59, 2.58, 2.59, 2.89, 3.03], "O115–H216": [2.83, 1.57, 0.98, 0.97, 1.01, 1.01, 1.01], "Hf119–O192": [2.3, 2.28, 2.28, 2.32, 2.33, 2.62, 3.01], "Hf122–O125": [3.14, 3.28, 3.26, 3.13, 3.06, 2.65, 2.13], "O125–Hf202": [2.76, 2.68, 2.67, 2.79, 2.83, 3.01, 3.07], "O130–Hf197": [2.88, 2.89, 2.89, 2.87, 2.79, 2.6, 2.55], "Hf137–H216": [3.11, 2.62, 2.58, 2.58, 2.57, 2.6, 2.62], "O150–Hf202": [3.08, 3.21, 3.19, 3.02, 2.93, 2.49, 2.32], "Hf197–O198": [2.82, 2.73, 2.74, 2.85, 2.86, 3.04, 3.12]}}}, "hydrogen's_vibrations_in_r²SCAN": {"moving_atoms_with_all_others_held": ["H216"], "harmonic_modes_per_cm": {"start": [625, 769, 1195], "top": ["1118i", 809, 1014], "end": [1067, 1212, 2725]}, "zero_point_energy_to_add_eV": {"barrier": {"H": -0.048, "D": -0.034}, "reverse_barrier": {"H": -0.197, "D": -0.139}, "reaction_energy": {"H": 0.15, "D": 0.106}}}, "rates": {"about": "Estimates as (kT/h) exp(−barrier/kT), with any zero-point term above, and with no entropy or tunnelling. They are for atoms that already lie as at that end, so the supply of a reactant isn't in them. A barrier under 0.15 eV has none, nor has a path with no top between its ends, or an end that is held or that lies over a dip. The isotope ratio is from the harmonic partition functions of the modes above. An error of 0.1 eV is a factor of 18 at 125 °C, and of 6 at 400 °C.", "forward at 125 °C": {"log10_per_second": {"HSE06": 4.5, "HISS": 2.6, "r²SCAN": 4.9}, "spread_in_decades": 2.3, "rate_over_that_with_D_for_every_moving_H": 1.7}, "forward at 400 °C": {"log10_per_second": {"HSE06": 8.2, "HISS": 7.1, "r²SCAN": 8.4}, "spread_in_decades": 1.3, "rate_over_that_with_D_for_every_moving_H": 1.5}, "reverse at 125 °C": {"log10_per_second": {"HSE06": -11.4, "HISS": -15.0, "r²SCAN": -7.8}, "spread_in_decades": 7.2, "rate_over_that_with_D_for_every_moving_H": 5.1}, "reverse at 400 °C": {"log10_per_second": {"HSE06": -1.3, "HISS": -3.3, "r²SCAN": 0.9}, "spread_in_decades": 4.2, "rate_over_that_with_D_for_every_moving_H": 2.6}}, "electrons_in_HSE06": {"gap of Ge, eV": 0.67, "start": {"iao_charges": {"H216": -0.14, "Ge81": 0.73, "Ge82": 0.67, "Hf137": 1.54, "O115": -0.82}, "localised orbitals over the valence edge of Ge": [{"eV": 0.74, "spin": "both", "filling": 0.0, "largest_shares": {"Ge81": 0.11, "H216": 0.08, "Ge82": 0.07, "O92": 0.04}}]}, "top": {"iao_charges": {"H216": 0.07, "Ge81": 0.65, "Ge82": 0.56, "Hf137": 1.54, "O115": -0.84}, "localised orbitals over the valence edge of Ge": [{"eV": -1.91, "spin": "both", "filling": 1.0, "largest_shares": {"O115": 0.11, "H216": 0.06, "Ge82": 0.04, "Ge81": 0.02}}, {"eV": 0.79, "spin": "both", "filling": 0.0, "largest_shares": {"Ge82": 0.09, "Ge81": 0.08, "H216": 0.04, "Ge73": 0.04}}]}, "end": {"iao_charges": {"H216": 0.35, "Ge81": 0.47, "Ge82": 0.5, "Hf137": 1.56, "O115": -0.81}}}, "ends_in_HSE06": {"start": [{"atom": "H216", "bonds_angstrom": {"Ge82": 1.701, "Ge81": 1.923}, "bond_angles_degrees": [169.7]}, {"atom": "Ge81", "bonds_angstrom": {"O92": 1.701, "H216": 1.923, "Ge75": 2.452, "Ge78": 2.474}, "bond_angles_degrees": [91.0, 91.8, 111.5, 118.6, 118.7, 119.0]}, {"atom": "Ge82", "bonds_angstrom": {"H216": 1.701, "O93": 1.73, "Ge74": 2.445, "Ge73": 2.449}, "bond_angles_degrees": [100.2, 100.7, 101.9, 109.9, 113.9, 125.5]}, {"atom": "Hf137", "bonds_angstrom": {"O167": 2.04, "O115": 2.051, "O172": 2.052, "O211": 2.119, "O186": 2.179, "O93": 2.204}}, {"atom": "O115", "bonds_angstrom": {"Hf122": 2.011, "Hf137": 2.051}, "bond_angles_degrees": [155.2]}], "end": [{"atom": "H216", "bonds_angstrom": {"O115": 1.005}}, {"atom": "Ge81", "bonds_angstrom": {"O92": 1.768, "Ge75": 2.424, "Ge78": 2.469, "Ge82": 2.602}, "bond_angles_degrees": [98.6, 101.1, 110.1, 111.4, 114.5, 119.8]}, {"atom": "Ge82", "bonds_angstrom": {"O93": 1.733, "Ge74": 2.463, "Ge73": 2.478, "Ge81": 2.602}, "bond_angles_degrees": [103.3, 105.9, 107.9, 109.0, 110.6, 119.3]}, {"atom": "Hf137", "bonds_angstrom": {"O172": 2.025, "O93": 2.046, "O186": 2.067, "O211": 2.081, "O167": 2.093, "O115": 2.231}}, {"atom": "O115", "bonds_angstrom": {"H216": 1.005, "Hf122": 2.152, "Hf137": 2.231}, "bond_angles_degrees": [99.3, 100.2, 150.6]}]}, "near_atoms_in_HSE06_angstrom": {"start": {"H216": [0.51, -0.28, -0.84], "O115": [-0.63, 0.06, 1.77], "Ge81": [-0.84, -1.65, -0.93], "Ge82": [1.65, 0.96, -1.05], "O93": [2.19, 1.19, 0.58], "Hf137": [1.37, -0.1, 2.17], "O92": [-1.44, -2.31, 0.52], "O172": [1.09, -2.11, 1.9], "Ge78": [-2.3, -0.17, -2.28], "Hf122": [-2.59, 0.14, 2.24], "Ge73": [0.38, 2.6, -2.36], "O211": [1.24, 1.95, 2.69], "Ge75": [0.58, -3.05, -2.36], "O97": [-3.53, 1.47, 0.69], "O186": [3.36, -0.91, 1.78], "Hf177": [-0.7, -3.07, 2.43], "Ge74": [3.26, -0.18, -2.49], "O151": [-2.43, -1.69, 3.05], "O146": [-1.96, 1.75, 3.37], "O167": [1.72, -0.37, 4.16], "Hf214": [2.97, 2.93, 1.97], "Hf197": [-0.26, 2.73, 3.72], "O169": [-4.33, -1.05, 1.6], "Hf188": [3.06, -2.96, 1.97], "O190": [-0.43, -2.38, 4.45], "O124": [0.22, 1.37, 5.21], "O125": [-2.1, -0.2, 5.33], "O130": [2.07, 4.38, 3.24], "Hf202": [-3.38, 2.2, 4.86], "Hf119": [-2.56, -2.49, 5.27], "O198": [-1.85, 2.82, 6.02], "O150": [-2.05, 4.96, 4.4], "O192": [-3.87, -1.54, 6.88], "Hf160": [-5.62, 2.89, 7.2], "O111": [3.98, 3.13, 8.98]}, "top, those over 0.1 Å from the start": {"H216": [0.0, 0.0, 0.0], "O115": [-0.59, 0.15, 1.45], "Ge81": [-0.76, -1.51, -0.86], "Ge82": [1.44, 0.87, -0.96], "Hf122": [-2.56, 0.15, 2.11], "Ge74": [3.12, -0.18, -2.45], "O151": [-2.35, -1.63, 2.98], "O146": [-1.89, 1.65, 3.34]}, "end, those over 0.1 Å from the start": {"H216": [-0.78, -0.77, 1.39], "O115": [-0.62, -0.03, 2.05], "Ge81": [-0.48, -1.37, -1.05], "Ge82": [1.29, 0.54, -1.12], "O93": [1.97, 0.8, 0.45], "Hf137": [1.6, -0.14, 2.23], "O92": [-0.98, -2.04, 0.5], "O172": [1.27, -2.12, 1.98], "Hf122": [-2.57, 0.06, 2.95], "Ge73": [0.36, 2.46, -2.38], "O211": [1.43, 1.89, 2.66], "O97": [-3.7, 1.55, 0.59], "O186": [3.51, -0.87, 1.9], "Hf177": [-0.52, -3.14, 2.31], "Ge74": [3.16, -0.22, -2.54], "O151": [-2.23, -1.98, 2.91], "O146": [-1.81, 1.94, 3.4], "O167": [1.87, -0.36, 4.3], "Hf214": [3.15, 3.01, 2.13], "Hf197": [-0.02, 2.81, 3.68], "O169": [-4.17, -0.95, 1.91], "Hf188": [3.23, -2.95, 2.01], "O190": [-0.24, -2.42, 4.39], "O125": [-2.11, -0.26, 4.99], "O130": [1.99, 4.29, 3.34], "Hf202": [-3.17, 2.64, 4.83], "Hf119": [-2.33, -2.83, 5.08], "O198": [-1.8, 2.81, 6.3], "O150": [-1.97, 4.56, 4.45], "O192": [-4.14, -1.18, 6.94], "Hf160": [-5.5, 3.01, 7.08], "O111": [3.8, 3.2, 9.34]}}, "other_routes_in_r²SCAN": ["Its top lies 0.41 eV over the given one's."], "run_times": ["r²SCAN relaxation in our DFT code (215 atoms): 202 s on 16 vCPUs (AMD EPYC).", "r²SCAN single point with a search for lower states in our DFT code (215 atoms): 225 s on 32 vCPUs (AMD EPYC).", "sketches of the reaction's routes from a model of springs: 5 s on 2 vCPUs (AMD EPYC).", "searches for saddles and their ends with a learned potential, and not DFT (215 atoms): 125 s on one shared H100.", "r²SCAN single point in our DFT code, 4 runs (215 atoms): 59 to 156 s each on 16 vCPUs (AMD EPYC, Intel Xeon).", "r²SCAN relaxation of a reaction's end in our DFT code, 7 runs (215 atoms): 196 to 335 s each on 16 vCPUs (AMD EPYC, Intel Xeon).", "r²SCAN elastic band in our DFT code, 3 runs (215 atoms): 1,105 to 3,390 s each on 32 vCPUs (Intel Xeon).", "r²SCAN relaxation of a reaction's end in our DFT code (215 atoms): 14 s on one H100.", "r²SCAN single point with a search for lower states in our DFT code, 3 runs (215 atoms): 18 to 19 s each on one H100.", "HSE06 relaxation in our DFT code (215 atoms): 27 s on one H200.", "HSE06 single point with a search for lower states in our DFT code (215 atoms): 64 s on one H200.", "HSE06 relaxation of a reaction's end in our DFT code, 2 runs (215 atoms): 20 to 24 s each on one H100.", "HSE06 elastic band in our DFT code (215 atoms): 160 s on one H100.", "HSE06 single point with a search for lower states in our DFT code, 3 runs (215 atoms): 67 to 69 s each on one H100.", "HISS single point with a search for lower states in our DFT code, 3 runs (215 atoms): 84 to 87 s each on one H100.", "HISS single point with a search for lower states in our DFT code (215 atoms): 97 s on one H200.", "r²SCAN displacements of hydrogen in our DFT code, 3 runs (215 atoms): 636 to 1,146 s each on 16 vCPUs (AMD EPYC 9755, Intel Xeon, Intel Xeon Platinum 8488C)."]}